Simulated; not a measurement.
{"formula": "NaLaScSbO6", "space_group": "Pc", "property": "Bader charges", "method": {"name": "r²SCAN, with Bader's analysis of the density", "program": "our DFT code", "known_error": "In our tests on over 100 crystals, our DFT code's and VASP's mean charges of an element differed by 0.01 e in the median, and by about 0.3 e at most, in perchlorates, where our DFT code's match a calculation with all the electrons."}, "notes": ["A Bader charge is not an oxidation state: in a salt it's usually smaller, and in an alloy it also counts how the atoms share the space.", "Our own script averages the atoms' charges, and gives any maximum of the density on a bond between two like atoms of a non-metal or metalloid to those atoms.", "The values leave out spin–orbit coupling.", "The remaining notes are on the crystal's structure and ground state.", "The gap in r²SCAN is typically 20 to 30% too narrow, by our tests."], "values": {"mean_charges_e": {"Na": 0.89, "La": 2.16, "Sc": 2.11, "Sb": 3.07, "O": -1.37}, "mean_basin_volumes_Å3": {"Na": 8.4, "La": 17.8, "Sc": 8.2, "Sb": 8.7, "O": 13.8}}, "structure": {"cell": {"a": 5.594, "b": 5.661, "c": 9.722, "beta": 125.08}, "sites": [["Na", "2a", 0, 0.2245, 0], ["La", "2a", 0.4852, 0.2877, 0.4992], ["Sc", "2a", 0.742, 0.2444, 0.2477], ["Sb", "2a", 0.2441, 0.2464, 0.7493], ["O", "2a", 0.0064, 0.4597, 0.7879], ["O", "2a", 0.0861, 0.0352, 0.2911], ["O", "2a", 0.4125, 0.5256, 0.7076], ["O", "2a", 0.4842, 0.0461, 0.7063], ["O", "2a", 0.5624, 0.2697, 0.9919], ["O", "2a", 0.9193, 0.2316, 0.5061]], "relaxed_in": "r²SCAN", "starting_structure": "a calculated one from the Materials Project"}, "ground_state": {"method": "r²SCAN", "program": "our DFT code", "energy_above_hull_meV_per_atom": 3, "magnetic_order": "none"}, "run_times": {"this_property": ["Our DFT code, r²SCAN single point with Bader charges (20 atoms, 150 k-points): 23 s on 16 vCPUs (Intel Xeon)."]}}